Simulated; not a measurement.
{"formula": "Cr3PdN", "space_group": "P-4m2", "property": "vacancy", "of": {"defect": "Pd vacancy", "charge": 0}, "method": {"name": "r²SCAN supercell, relaxed in a fixed cell", "program": "dft", "known_error": "In 25 pure metals the vacancy's energy was 0.3 eV from the measured one on average and up to 1.1 eV off; no alloy or metallic compound was checked, and of magnetic compounds only two oxides, whose O vacancies were 0.3 and 0.9 eV too high."}, "notes": ["It is in an antiferromagnetic supercell of 80 atoms that repeats every 11.2 Å.", "In the compound the chemical potential of Pd is at most its element's, and wherever it is lower, the vacancy costs less by as much.", "The remaining notes are on the crystal's structure and ground state.", "A non-collinear magnetic order, of which none was calculated, may be lower.", "r²SCAN can give a metal moments that are too large, or that the real one lacks, and can choose the wrong order.", "r²SCAN's large moments on Cr made several metals' volumes over 5% too large in our tests.", "r²SCAN puts the magnetic metals Cr, Fe and Co too low in energy beside many of their compounds, so this crystal's energy above the hull may be too high."], "values": {"formation_energy_with_its_atom_put_in_its_element_eV": 2.31, "the_same_with_no_atom_moved_eV": 2.35, "element_as": "fcc Pd (space group Fm-3m, ferromagnetic in r²SCAN, unlike the real metal; the moments lower that metal by about 10 meV per Pd atom)", "change_of_net_moment_muB": 0.2}, "structure": {"cell": {"a": 3.943, "c": 4.037}, "sites": [["Cr", "1a", 0, 0, 0], ["Cr", "2g", 0, 0.5, 0.4733], ["Pd", "1b", 0.5, 0.5, 0], ["N", "1d", 0, 0, 0.5]], "relaxed_in": "r²SCAN", "starting_structure": "a calculated one from the Materials Project"}, "ground_state": {"method": "r²SCAN", "program": "dft", "energy_above_hull_meV_per_atom": 24, "magnetic_order": "antiferromagnetic"}, "notes_on_the_results": {"notes": ["Relaxing moves the nearest atoms: 12 Cr by 0.02 Å outwards on average.", "A learned potential (PET-OMat) gave DFT its first guess, and found no other low minimum by pushing the atoms around this vacancy. The potential also relaxed nearby atoms of other elements into the empty site. Only its lowest result was a further starting structure for DFT, with one Cr moved in from 4.9 Å away, though the nearest Cr lies at 2.7 Å. That gave no clearly lower form. No run began with a new bond between the anions around the site that the Cr left, which might lower the form with the moved Cr. Also relaxed: the same site from a starting structure with another element's atom in the empty site, 0.84 eV higher (its largest move is Cr's 4.88 Å and its shortest new contact is Cr–Cr at 2.70 Å). That comparison is only on the relaxation's coarser k-points.", "The remaining notes are on the crystal's structure and ground state.", "The crystal's relaxation began in space group Pm-3m with 5 atoms in the primitive cell, and didn't keep that symmetry."]}, "run_times": {"this_property": ["The learned potential PET-OMat, relaxations of a supercell with a vacancy (79 atoms, 1 defect position): 64 s on 16 vCPUs (AMD EPYC).", "r²SCAN relaxation in a fixed cell, 2 runs (16 k-points, spin-polarised): 78 s (80 atoms, 5 steps) and 2.0 min (79 atoms, 6 steps) on 16 vCPUs (AMD EPYC).", "r²SCAN single point, 3 runs (spin-polarised): from 15 s (10 atoms, 1,152 k-points) to 4.0 min (79 atoms, 144 k-points) on 16 vCPUs (AMD EPYC), summing to 5.0 min.", "r²SCAN single point (10 atoms, 128 k-points, spin-polarised): 17 s on 4 vCPUs (AMD EPYC).", "r²SCAN relaxation in a fixed cell (79 atoms, 16 k-points, spin-polarised, 8 steps): 6.0 min on 16 vCPUs (Intel Xeon).", "r²SCAN single point (79 atoms, 16 k-points, spin-polarised): 8.8 min on 4 vCPUs (Intel Xeon).", "Together these used 4.7 vCPU-hours.", "Its runs, timed or not, include those on the perfect crystal, but not any shared ones behind its element's energy.", "Besides those, the learned potential PET-OMat, relaxations with an atom of another element moved into the empty site: 8 min on 16 vCPUs (AMD EPYC), for 64 vacancies at once."]}}